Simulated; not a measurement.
{"formula": "K3NaRu2O8", "space_group": "C2/c", "property": "infrared spectrum", "method": {"name": "r²SCAN, from the harmonic vibrations at Γ and the Born charges, with those charges from Berry phases, and with the electronic permittivity in HSE06", "program": "dft", "known_error": "In our tests of r²SCAN on 200 measured infrared and Raman lines of 41 crystals, half of the frequencies were within 1.6% and nine in ten within 7%, soft ones worst, but no intensity was compared with a measurement; none of those tests was on a magnet."}, "notes": ["In our tests HSE06's electronic permittivity was 5% below the measured one in MnO, and 7 to 25% below PBEsol+U's in four oxides.", "By symmetry, the optical modes are 19Ag + 20Bg, seen in Raman spectra alone; and 21Au + 21Bu, seen in infrared spectra alone.", "Only a few kinds of bond are examined in naming a mode's motion, so it may also stretch others.", "The lines are at their harmonic, transverse frequencies. Stability away from Γ wasn't calculated. Intensities are areas, averaged over directions and for a mole of the formula as it's written. A relative one has the largest as 100, and is null where symmetry forbids the line. Brackets give the direction of the field that is absorbed. Only the main shares of the kinetic energy are given.", "The remaining notes are on the crystal's structure and ground state.", "r²SCAN can choose the wrong magnetic order, or give one to a crystal that really has none."], "caution": "Some of these results are doubtful; see the notes after them.", "structure": {"cell": {"a": 10.244, "b": 5.958, "c": 15.145, "beta": 91.42}, "sites": [["K", "4e", 0, 0.0672, 0.25], ["K", "8f", 0.1706, 0.4705, 0.9188], ["Na", "4a", 0, 0, 0], ["Ru", "8f", 0.1648, 0.4749, 0.6427], ["O", "8f", 0.0677, 0.2336, 0.6234], ["O", "8f", 0.0836, 0.305, 0.0824], ["O", "8f", 0.1818, 0.4316, 0.2521], ["O", "8f", 0.1851, 0.0481, 0.4128]], "relaxed_in": "r²SCAN", "starting_structure": "a calculated one from the Materials Project"}, "values": {"infrared_active_lines": 42, "strongest_line_cm-1": 816, "its_intensity_km_per_mol": 890, "total_intensity_km_per_mol": 4990, "highest_polar_longitudinal_frequency_cm-1": 881, "lines": [{"frequency_cm-1": 33, "symmetry": "Au (∥ b)", "relative_intensity": 0, "raman_active": false, "kinetic_energy": "Ru 46%, O 27%, K 21%", "motion": "shifts RuO₄ groups"}, {"frequency_cm-1": 37, "symmetry": "Bu (⊥ b)", "relative_intensity": 1, "raman_active": false, "kinetic_energy": "Ru 45%, O 26%, K 23%", "motion": "shifts RuO₄ groups"}, {"frequency_cm-1": 46, "symmetry": "Ag", "relative_intensity": null, "raman_active": true, "kinetic_energy": "Ru 45%, O 29%, K 27%", "motion": "shifts RuO₄ groups"}, {"frequency_cm-1": 49, "symmetry": "Bg", "relative_intensity": null, "raman_active": true, "kinetic_energy": "Ru 44%, K 29%, O 27%", "motion": "shifts RuO₄ groups"}, {"frequency_cm-1": 64, "symmetry": "Ag", "relative_intensity": null, "raman_active": true, "kinetic_energy": "Ru 51%, O 36%", "motion": "shifts RuO₄ groups"}, {"frequency_cm-1": 67, "symmetry": "Ag", "relative_intensity": null, "raman_active": true, "kinetic_energy": "O 65%, K 19%, Ru 17%"}, {"frequency_cm-1": 69, "symmetry": "Bg", "relative_intensity": null, "raman_active": true, "kinetic_energy": "Ru 50%, O 27%, K 23%", "motion": "shifts RuO₄ groups"}, {"frequency_cm-1": 70, "symmetry": "Au (∥ b)", "relative_intensity": 2, "raman_active": false, "kinetic_energy": "O 69%, Ru 20%", "motion": "turns RuO₄ groups"}, {"frequency_cm-1": 70, "symmetry": "Bu (⊥ b)", "relative_intensity": 2, "raman_active": false, "kinetic_energy": "O 81%, K 17%", "motion": "turns RuO₄ groups"}, {"frequency_cm-1": 71, "symmetry": "Bg", "relative_intensity": null, "raman_active": true, "kinetic_energy": "O 86%", "motion": "turns RuO₄ groups"}, {"frequency_cm-1": 84, "symmetry": "Ag", "relative_intensity": null, "raman_active": true, "kinetic_energy": "O 78%, Ru 16%", "motion": "turns RuO₄ groups"}, {"frequency_cm-1": 89, "symmetry": "Bu (⊥ b)", "relative_intensity": 7, "raman_active": false, "kinetic_energy": "K 89%"}, {"frequency_cm-1": 90, "symmetry": "Au (∥ b)", "relative_intensity": 2, "raman_active": false, "kinetic_energy": "O 68%, Ru 24%", "motion": "turns RuO₄ groups"}, {"frequency_cm-1": 90, "symmetry": "Bg", "relative_intensity": null, "raman_active": true, "kinetic_energy": "O 61%, K 35%", "motion": "turns RuO₄ groups"}, {"frequency_cm-1": 94, "symmetry": "Bg", "relative_intensity": null, "raman_active": true, "kinetic_energy": "K 42%, Ru 29%, O 29%"}, {"frequency_cm-1": 97, "symmetry": "Bg", "relative_intensity": null, "raman_active": true, "kinetic_energy": "O 51%, K 35%"}, {"frequency_cm-1": 98, "symmetry": "Bu (⊥ b)", "relative_intensity": 2, "raman_active": false, "kinetic_energy": "O 89%", "motion": "turns RuO₄ groups"}, {"frequency_cm-1": 99, "symmetry": "Ag", "relative_intensity": null, "raman_active": true, "kinetic_energy": "O 71%, K 24%", "motion": "turns RuO₄ groups"}, {"frequency_cm-1": 104, "symmetry": "Bu (⊥ b)", "relative_intensity": 4, "raman_active": false, "kinetic_energy": "K 67%, O 27%"}, {"frequency_cm-1": 108, "symmetry": "Au (∥ b)", "relative_intensity": 4, "raman_active": false, "kinetic_energy": "K 76%"}, {"frequency_cm-1": 112, "symmetry": "Au (∥ b)", "relative_intensity": 0, "raman_active": false, "kinetic_energy": "O 74%", "motion": "turns RuO₄ groups"}, {"frequency_cm-1": 113, "symmetry": "Bg", "relative_intensity": null, "raman_active": true, "kinetic_energy": "K 84%"}, {"frequency_cm-1": 113, "symmetry": "Ag", "relative_intensity": null, "raman_active": true, "kinetic_energy": "O 40%, K 36%, Ru 24%"}, {"frequency_cm-1": 114, "symmetry": "Au (∥ b)", "relative_intensity": 0, "raman_active": false, "kinetic_energy": "K 52%, O 34%"}, {"frequency_cm-1": 118, "symmetry": "Bg", "relative_intensity": null, "raman_active": true, "kinetic_energy": "K 80%"}, {"frequency_cm-1": 119, "symmetry": "Bu (⊥ b)", "relative_intensity": 1, "raman_active": false, "kinetic_energy": "K 57%, O 27%"}, {"frequency_cm-1": 119, "symmetry": "Ag", "relative_intensity": null, "raman_active": true, "kinetic_energy": "K 81%"}, {"frequency_cm-1": 120, "symmetry": "Bu (⊥ b)", "relative_intensity": 10, "raman_active": false, "kinetic_energy": "K 69%, O 20%"}, {"frequency_cm-1": 122, "symmetry": "Ag", "relative_intensity": null, "raman_active": true, "kinetic_energy": "K 44%, O 43%"}, {"frequency_cm-1": 125, "symmetry": "Au (∥ b)", "relative_intensity": 2, "raman_active": false, "kinetic_energy": "O 63%, K 32%", "motion": "turns RuO₄ groups"}, {"frequency_cm-1": 129, "symmetry": "Bg", "relative_intensity": null, "raman_active": true, "kinetic_energy": "O 40%, K 33%, Ru 26%"}, {"frequency_cm-1": 139, "symmetry": "Au (∥ b)", "relative_intensity": 9, "raman_active": false, "kinetic_energy": "K 73%, O 16%"}, {"frequency_cm-1": 141, "symmetry": "Ag", "relative_intensity": null, "raman_active": true, "kinetic_energy": "K 70%, O 17%"}, {"frequency_cm-1": 149, "symmetry": "Bu (⊥ b)", "relative_intensity": 7, "raman_active": false, "kinetic_energy": "K 47%, O 43%"}, {"frequency_cm-1": 157, "symmetry": "Bg", "relative_intensity": null, "raman_active": true, "kinetic_energy": "O 61%, K 31%", "motion": "turns RuO₄ groups"}, {"frequency_cm-1": 160, "symmetry": "Au (∥ b)", "relative_intensity": 0, "raman_active": false, "kinetic_energy": "K 73%, O 17%"}, {"frequency_cm-1": 164, "symmetry": "Bg", "relative_intensity": null, "raman_active": true, "kinetic_energy": "K 88%"}, {"frequency_cm-1": 177, "symmetry": "Bu (⊥ b)", "relative_intensity": 5, "raman_active": false, "kinetic_energy": "Na 48%, K 25%, O 24%"}, {"frequency_cm-1": 178, "symmetry": "Ag", "relative_intensity": null, "raman_active": true, "kinetic_energy": "K 72%, O 21%"}, {"frequency_cm-1": 179, "symmetry": "Bu (⊥ b)", "relative_intensity": 10, "raman_active": false, "kinetic_energy": "Na 53%, K 29%, O 16%"}, {"frequency_cm-1": 180, "symmetry": "Au (∥ b)", "relative_intensity": 13, "raman_active": false, "kinetic_energy": "Na 85%"}, {"frequency_cm-1": 202, "symmetry": "Au (∥ b)", "relative_intensity": 10, "raman_active": false, "kinetic_energy": "Na 84%"}, {"frequency_cm-1": 202, "symmetry": "Bu (⊥ b)", "relative_intensity": 13, "raman_active": false, "kinetic_energy": "Na 80%"}, {"frequency_cm-1": 211, "symmetry": "Bu (⊥ b)", "relative_intensity": 15, "raman_active": false, "kinetic_energy": "Na 82%"}, {"frequency_cm-1": 213, "symmetry": "Au (∥ b)", "relative_intensity": 0, "raman_active": false, "kinetic_energy": "Na 73%"}, {"frequency_cm-1": 225, "symmetry": "Ag", "relative_intensity": null, "raman_active": true, "kinetic_energy": "O 77%, Ru 22%", "motion": "bends RuO₄ groups"}, {"frequency_cm-1": 226, "symmetry": "Bg", "relative_intensity": null, "raman_active": true, "kinetic_energy": "O 71%, Ru 25%", "motion": "bends RuO₄ groups"}, {"frequency_cm-1": 228, "symmetry": "Bu (⊥ b)", "relative_intensity": 8, "raman_active": false, "kinetic_energy": "O 62%, Ru 26%", "motion": "bends RuO₄ groups"}, {"frequency_cm-1": 230, "symmetry": "Au (∥ b)", "relative_intensity": 13, "raman_active": false, "kinetic_energy": "O 62%, Ru 24%", "motion": "bends RuO₄ groups"}, {"frequency_cm-1": 247, "symmetry": "Au (∥ b)", "relative_intensity": 3, "raman_active": false, "kinetic_energy": "O 92%", "motion": "bends RuO₄ groups"}, {"frequency_cm-1": 250, "symmetry": "Bu (⊥ b)", "relative_intensity": 7, "raman_active": false, "kinetic_energy": "O 90%", "motion": "bends RuO₄ groups"}, {"frequency_cm-1": 258, "symmetry": "Ag", "relative_intensity": null, "raman_active": true, "kinetic_energy": "O 93%", "motion": "bends RuO₄ groups"}, {"frequency_cm-1": 262, "symmetry": "Bg", "relative_intensity": null, "raman_active": true, "kinetic_energy": "O 93%", "motion": "bends RuO₄ groups"}, {"frequency_cm-1": 262, "symmetry": "Bu (⊥ b)", "relative_intensity": 21, "raman_active": false, "kinetic_energy": "O 81%, Ru 18%", "motion": "bends RuO₄ groups"}, {"frequency_cm-1": 263, "symmetry": "Au (∥ b)", "relative_intensity": 2, "raman_active": false, "kinetic_energy": "O 93%", "motion": "bends RuO₄ groups"}, {"frequency_cm-1": 265, "symmetry": "Bu (⊥ b)", "relative_intensity": 1, "raman_active": false, "kinetic_energy": "O 92%", "motion": "bends RuO₄ groups"}, {"frequency_cm-1": 270, "symmetry": "Ag", "relative_intensity": null, "raman_active": true, "kinetic_energy": "O 93%", "motion": "bends RuO₄ groups"}, {"frequency_cm-1": 272, "symmetry": "Bg", "relative_intensity": null, "raman_active": true, "kinetic_energy": "O 93%", "motion": "bends RuO₄ groups"}, {"frequency_cm-1": 275, "symmetry": "Bg", "relative_intensity": null, "raman_active": true, "kinetic_energy": "O 89%", "motion": "bends RuO₄ groups"}, {"frequency_cm-1": 276, "symmetry": "Ag", "relative_intensity": null, "raman_active": true, "kinetic_energy": "O 90%", "motion": "bends RuO₄ groups"}, {"frequency_cm-1": 283, "symmetry": "Au (∥ b)", "relative_intensity": 0, "raman_active": false, "kinetic_energy": "O 86%", "motion": "bends RuO₄ groups"}, {"frequency_cm-1": 295, "symmetry": "Bu (⊥ b)", "relative_intensity": 5, "raman_active": false, "kinetic_energy": "O 90%", "motion": "bends RuO₄ groups"}, {"frequency_cm-1": 298, "symmetry": "Ag", "relative_intensity": null, "raman_active": true, "kinetic_energy": "O 84%", "motion": "bends RuO₄ groups"}, {"frequency_cm-1": 303, "symmetry": "Bg", "relative_intensity": null, "raman_active": true, "kinetic_energy": "O 88%", "motion": "bends RuO₄ groups"}, {"frequency_cm-1": 311, "symmetry": "Au (∥ b)", "relative_intensity": 0, "raman_active": false, "kinetic_energy": "O 78%", "motion": "bends RuO₄ groups"}, {"frequency_cm-1": 755, "symmetry": "Ag", "relative_intensity": null, "raman_active": true, "kinetic_energy": "O 86%", "motion": "stretches Ru–O antisymmetrically"}, {"frequency_cm-1": 756, "symmetry": "Bg", "relative_intensity": null, "raman_active": true, "kinetic_energy": "O 86%", "motion": "stretches Ru–O antisymmetrically"}, {"frequency_cm-1": 763, "symmetry": "Bu (⊥ b)", "relative_intensity": 57, "raman_active": false, "kinetic_energy": "O 87%", "motion": "stretches Ru–O antisymmetrically"}, {"frequency_cm-1": 764, "symmetry": "Au (∥ b)", "relative_intensity": 56, "raman_active": false, "kinetic_energy": "O 86%", "motion": "stretches Ru–O antisymmetrically"}, {"frequency_cm-1": 784, "symmetry": "Bg", "relative_intensity": null, "raman_active": true, "kinetic_energy": "O 83%, Ru 17%", "motion": "stretches Ru–O antisymmetrically"}, {"frequency_cm-1": 785, "symmetry": "Ag", "relative_intensity": null, "raman_active": true, "kinetic_energy": "O 83%, Ru 17%", "motion": "stretches Ru–O antisymmetrically"}, {"frequency_cm-1": 792, "symmetry": "Bu (⊥ b)", "relative_intensity": 84, "raman_active": false, "kinetic_energy": "O 83%, Ru 17%", "motion": "stretches Ru–O antisymmetrically"}, {"frequency_cm-1": 793, "symmetry": "Au (∥ b)", "relative_intensity": 63, "raman_active": false, "kinetic_energy": "O 83%, Ru 17%", "motion": "stretches Ru–O antisymmetrically"}, {"frequency_cm-1": 816, "symmetry": "Bu (⊥ b)", "relative_intensity": 100, "raman_active": false, "kinetic_energy": "O 85%, Ru 15%", "motion": "stretches Ru–O antisymmetrically"}, {"frequency_cm-1": 825, "symmetry": "Au (∥ b)", "relative_intensity": 4, "raman_active": false, "kinetic_energy": "O 82%, Ru 17%", "motion": "stretches Ru–O antisymmetrically"}, {"frequency_cm-1": 826, "symmetry": "Ag", "relative_intensity": null, "raman_active": true, "kinetic_energy": "O 82%, Ru 18%", "motion": "stretches Ru–O antisymmetrically"}, {"frequency_cm-1": 852, "symmetry": "Bg", "relative_intensity": null, "raman_active": true, "kinetic_energy": "O 95%", "motion": "stretches Ru–O"}, {"frequency_cm-1": 854, "symmetry": "Au (∥ b)", "relative_intensity": 0, "raman_active": false, "kinetic_energy": "O 100%", "motion": "stretches Ru–O symmetrically"}, {"frequency_cm-1": 858, "symmetry": "Ag", "relative_intensity": null, "raman_active": true, "kinetic_energy": "O 100%", "motion": "stretches Ru–O symmetrically"}, {"frequency_cm-1": 859, "symmetry": "Bu (⊥ b)", "relative_intensity": 15, "raman_active": false, "kinetic_energy": "O 98%", "motion": "stretches Ru–O symmetrically"}, {"frequency_cm-1": 877, "symmetry": "Bg", "relative_intensity": null, "raman_active": true, "kinetic_energy": "O 88%", "motion": "stretches Ru–O"}]}, "ground_state": {"method": "r²SCAN", "program": "dft", "energy_above_hull_meV_per_atom": 21, "magnetic_order": "antiferromagnetic"}, "notes_on_the_results": {"notes": ["The second strongest line, at 792 cm⁻¹, is 84% as strong as the strongest, so a small error could make them change places.", "The Born charges, as means over directions and each element's atoms, are 1.21 for K, 1.46 for Na, 3.15 for Ru and −1.42 for O. A line's dipole needn't follow from the mean Born charges, since their principal values run from 0.91 to 1.45 for K and from −2.65 to −0.66 for O.", "The polar mode at 37 cm⁻¹ is so soft that it would need more k-points than we allow.", "The remaining notes are on the crystal's structure and ground state.", "Without a U, the gap in r²SCAN of a compound with moments on an open d shell can be several times too narrow.", "The ground state leaves out spin–orbit coupling, which is strong on Ru, and can change or remove the moments, and with them the order and any gap."]}, "run_times": {"this_property": ["r²SCAN finite-difference Γ-point phonons with their ground state (56 atoms, 24 k-points, spin-polarised): 52 min on 16 vCPUs (Intel Xeon).", "r²SCAN single point with Berry-phase polarisation, 43 runs (56 atoms, 84 k-points, spin-polarised): 70 s to 10 min each on 16 vCPUs, summing to 4.5 h.", "HSE06 single point (56 atoms, 12 k-points, spin-polarised): 3.4 min on 16 vCPUs (Intel Xeon).", "HSE06 DFPT permittivity and Born charges with their ground state (56 atoms, 12 k-points, further k-points of its own for the field's response, spin-polarised): 49 min on 32 vCPUs (Intel Xeon).", "Together these used 114 vCPU-hours."]}}